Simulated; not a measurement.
{"conductor": "NiSi (MnP type)", "space_group": "Pnma (62)", "shape": "a free-standing wire along [010]", "atoms_in_the_bare_cut's_repeat": "Ni30Si30", "nominal_diameter_nm_at_r²SCAN's_lattice": 1.65, "series": ["The wires of NiSi (MnP type) along [010]"], "about": "The ballistic conductance counts the channels that are open along the current, with the atoms at rest. It's the most that this perfect periodic structure could pass, with ideal contacts, and isn't a resistivity: a real line conducts far less once it's longer than a mean free path, and roughness can scatter its surface's states most.", "method": "Plane-wave PAW DFT in VASP, in r²SCAN, PBEsol and RPBE, at 450 eV, with the datasets Si and Ni, about 11 Å of vacuum and no dipole correction. The structure is r²SCAN's, and in PBEsol and RPBE it's scaled evenly to that method's own bulk volume, without being relaxed again. The self-consistent run, which gives the work function, has a Gaussian smearing of 0.06 eV, and k-points that span 60 Å or more. In its fixed potential we took the bands and their slopes at 57 k-points in r²SCAN, on a mesh that is 3 times as fine near the Fermi level. Our own script then continued each level linearly across its cell of that mesh, found the chemical potential at 300 K, and averaged the number of open channels over the electrons' energies. The bulk's values are calculated likewise, along the same direction. The nominal diameter and cross-section are those of a cylinder that holds the conductor's atoms at the bulk's mean volume for an atom. The excess energy is at 0 K, over as much of the bulk crystal as its atoms make. 1 fΩ m² is 10⁻¹⁵ Ω m², and one quantum is 77.5 µS.", "structure_found_by": "Of the round cuts of about this diameter through the crystal, we took the one that breaks the fewest bonds for its girth and keeps near the formula, by a count of bonds and not by DFT. It keeps r²SCAN's bulk lattice along its axis, in the shortest repeat. PBEsol relaxed all its atoms, both as cut and from a shaken start with no symmetry. The shaken one ended no lower, to within 15 meV, so r²SCAN then relaxed the other. Longer repeats and other packings weren't searched, so it needn't be the lowest form, and a real wire might reconstruct or break up. r²SCAN's relaxation has 0.1 eV of smearing, and k-points that span 40 Å or more. With those it also tried a start with parallel moments and one with mixed signs. No moment of 0.1 μB stayed that lowers the cell by 3 meV, so the final runs start with no spin.", "tests": "Our sums gave free electrons' exact conductance within 1% in one, two and three dimensions, but they can miscount at a node or a small gap, usually upwards, unless the mesh there is very fine. Several metals' bulk conductances are within about 1% of those that a second code, our DFT code, gave by another method, and CoSi's and CuAl2's within 3%. A finer mesh moved most tested bulks' by at most about 1%. In six wires, of Cu, Ru, Mo, NiAl, CoSi and NbAs, a cutoff of 600 eV, 5 Å more vacuum or denser k-points in the self-consistent run moved r²SCAN's conductance by at most 1.3%, its excess energy by 0.2% and its work function by 0.09 eV (2%). Two other settings matter more. ", "lab_check": "The conductance hasn't been checked against measurements. The work functions missed our check, on 24 clean faces of ten elements, in films of 1.5 nm or more, against Derry, Kern and Worth's recommended values (as arXiv:1902.07811 quotes them). On average r²SCAN's were 0.28 eV (5.9%) off, PBEsol's 0.20 eV (4.2%) and RPBE's 0.41 eV (8.7%), mostly too low, where our mark was 5%. Their changes between faces were 38 to 43% off, against a mark of 35%, though about 89% had the right sign.", "doubts": ["Some of these results are doubtful; see the notes after them."], "results": {"r²SCAN": {"ballistic_conductance_along": {"[010]": {"in_quanta_of_2e2_over_h": 14.8, "per_area_of_the_cross_section_per_fOhm_m2": 0.538, "the_bulk's_per_fOhm_m2": 0.566, "over_the_bulk's": 0.95, "quanta_with_the_chemical_potential_shifted_by_eV": {"-0.2": 16.1, "-0.1": 16.1, "+0.1": 14.4, "+0.2": 12.5}, "conductivity_over_the_bulk's_if_all_states_had_one_lifetime": 0.662}}, "density_of_states_at_the_chemical_potential_per_eV_and_atom_of_the_conductor": 0.376, "the_bulk's_density_of_states": 0.248, "work_function_eV": 4.62, "excess_energy_eV_per_atom": 0.397, "excess_energy_per_nominal_surface_J_m2": 2.21}, "PBEsol": {"lengths_scaled_by": 0.9976, "ballistic_conductance_along": {"[010]": {"in_quanta_of_2e2_over_h": 15.3, "per_area_of_the_cross_section_per_fOhm_m2": 0.557, "the_bulk's_per_fOhm_m2": 0.577, "over_the_bulk's": 0.965, "quanta_with_the_chemical_potential_shifted_by_eV": {"-0.2": 16.3, "-0.1": 16.1, "+0.1": 14.6, "+0.2": 12.9}, "conductivity_over_the_bulk's_if_all_states_had_one_lifetime": 0.649}}, "density_of_states_at_the_chemical_potential_per_eV_and_atom_of_the_conductor": 0.418, "the_bulk's_density_of_states": 0.258, "work_function_eV": 4.63, "excess_energy_eV_per_atom": 0.412, "excess_energy_per_nominal_surface_J_m2": 2.3}, "RPBE": {"lengths_scaled_by": 1.0158, "ballistic_conductance_along": {"[010]": {"in_quanta_of_2e2_over_h": 15.6, "per_area_of_the_cross_section_per_fOhm_m2": 0.548, "the_bulk's_per_fOhm_m2": 0.563, "over_the_bulk's": 0.972, "quanta_with_the_chemical_potential_shifted_by_eV": {"-0.2": 16.5, "-0.1": 15.7, "+0.1": 15.0, "+0.2": 13.7}, "conductivity_over_the_bulk's_if_all_states_had_one_lifetime": 0.641}}, "density_of_states_at_the_chemical_potential_per_eV_and_atom_of_the_conductor": 0.472, "the_bulk's_density_of_states": 0.276, "work_function_eV": 4.47, "excess_energy_eV_per_atom": 0.33, "excess_energy_per_nominal_surface_J_m2": 1.78}}, "agreement_on_the_conductance_per_area": {"[010]": {"range_across_methods_as_percent_of_their_mean": 3, "it_is": "within 3% of the bulk's in at least one method"}}, "inside_the_wire": {"about": "In r²SCAN. The shares of the conductance along [010] weigh each state by its projections on the atoms' spheres, which favour d orbitals.", "a_bond_joins_atoms_of_the_ideal_cut_within_A": 2.72, "percent_of_the_bulk's_bonds_lost": 15, "mean_change_in_a_bond's_length_percent": -0.4, "widest_distance_across_between_nuclei_A": 15.4, "percent_of_atoms_that_lost_a_bond": 43, "percent_of_the_conductance_on_those": 57}, "structure_in_r²SCAN": {"repeat_A": [[3.3378, 0.0, 0.0]], "currents'_directions": {"[010]": [1.0, 0.0, 0.0]}, "atoms_A": [["Si", 2.503, 5.858, 12.173], ["Si", 0.834, 7.692, 11.296], ["Ni", 0.834, 6.775, 13.469], ["Ni", 2.503, 6.775, 10.001], ["Ni", 2.503, 9.281, 10.734], ["Ni", 0.834, 4.269, 12.736], ["Ni", 0.834, 9.36, 12.841], ["Ni", 2.503, 4.19, 10.628], ["Si", 2.503, 8.362, 14.067], ["Si", 0.834, 5.188, 9.403], ["Si", 2.503, 8.48, 8.5], ["Si", 0.834, 5.07, 14.969], ["Ni", 0.834, 6.894, 7.908], ["Ni", 2.503, 6.656, 15.561], ["Si", 2.503, 3.297, 14.011], ["Si", 0.834, 10.253, 9.458], ["Si", 0.834, 2.591, 11.202], ["Si", 2.503, 10.959, 12.267], ["Si", 2.503, 3.36, 8.408], ["Si", 0.834, 10.19, 15.061], ["Ni", 2.503, 9.199, 16.24], ["Ni", 0.834, 4.351, 7.23], ["Si", 2.503, 5.924, 6.684], ["Si", 0.834, 7.626, 16.785], ["Ni", 2.503, 4.093, 16.201], ["Ni", 0.834, 9.457, 7.268], ["Ni", 0.834, 1.799, 13.359], ["Ni", 2.503, 11.751, 10.11], ["Ni", 0.834, 11.861, 13.54], ["Ni", 2.503, 1.689, 9.929], ["Si", 2.503, 0.697, 12.184], ["Si", 0.834, 12.853, 11.285], ["Si", 2.503, 5.751, 17.819], ["Si", 0.834, 7.799, 5.651], ["Ni", 2.503, 11.781, 15.604], ["Ni", 0.834, 1.769, 7.865], ["Ni", 0.834, 12.002, 8.061], ["Ni", 2.503, 1.548, 15.409], ["Si", 0.834, 2.484, 16.651], ["Si", 2.503, 11.066, 6.819], ["Ni", 2.503, 9.292, 5.414], ["Ni", 0.834, 4.258, 18.055], ["Ni", 2.503, 4.117, 5.301], ["Ni", 0.834, 9.433, 18.168], ["Si", 2.503, 13.522, 13.922], ["Si", 0.834, 0.028, 9.547], ["Ni", 0.834, 6.868, 18.914], ["Ni", 2.503, 6.682, 4.555], ["Si", 0.834, 2.594, 5.72], ["Si", 2.503, 10.956, 17.75], ["Si", 2.503, 13.538, 8.689], ["Si", 0.834, 0.012, 14.781], ["Ni", 2.503, 14.256, 10.852], ["Ni", 0.834, -0.706, 12.618], ["Ni", 0.834, 14.408, 12.837], ["Ni", 2.503, -0.858, 10.632], ["Si", 2.503, 0.162, 7.784], ["Si", 0.834, 13.388, 15.686], ["Si", 2.503, 8.383, 19.179], ["Si", 0.834, 5.167, 4.29]]}, "notes_on_the_results": {"doubts": ["An atom moved by 1.3 Å from the ideal cut, so this has partly rebuilt itself, and may no longer have the named faces or the crystal's packing."]}, "run_times": ["r²SCAN relaxation of a bulk crystal, in VASP, 2 runs (8 atoms): 88 to 351 s each on 16 vCPUs (AMD EPYC).", "r²SCAN bands of a bulk crystal, in VASP (8 atoms): 718 s on 32 vCPUs (AMD EPYC).", "PBEsol relaxation of a bulk crystal, in VASP, which ended unfinished (8 atoms): 273 s on 16 vCPUs (AMD EPYC).", "PBEsol relaxation of a bulk crystal, in VASP (8 atoms): 122 s on 16 vCPUs (AMD EPYC).", "PBEsol bands of a bulk crystal, in VASP (8 atoms): 364 s on 32 vCPUs (AMD EPYC).", "RPBE relaxation of a bulk crystal, in VASP, which ended unfinished (8 atoms): 314 s on 16 vCPUs (AMD EPYC).", "RPBE relaxation of a bulk crystal, in VASP (8 atoms): 87 s on 16 vCPUs (AMD EPYC).", "RPBE bands of a bulk crystal, in VASP (8 atoms): 421 s on 32 vCPUs (AMD EPYC).", "PBEsol relaxation of a wire, in VASP, which ended unfinished, 2 runs (60 atoms): 7,796 to 10,325 s each on 32 vCPUs (AMD EPYC).", "PBEsol relaxation of a wire, in VASP, 2 runs (60 atoms): 2,918 to 3,784 s each on 32 vCPUs (AMD EPYC).", "r²SCAN relaxation of a wire, in VASP (60 atoms): 5,081 s on 32 vCPUs (AMD EPYC).", "r²SCAN single point of a wire, in VASP, 2 runs (60 atoms): 3,117 to 5,707 s each on 32 vCPUs (AMD EPYC, Intel Xeon).", "r²SCAN bands of a wire, in VASP (60 atoms): 11,121 s on 32 vCPUs (AMD EPYC).", "r²SCAN single point of a bulk crystal, in VASP (8 atoms): 278 s on 16 vCPUs (AMD EPYC).", "PBEsol bands of a wire, in VASP (60 atoms): 5,603 s on 32 vCPUs (AMD EPYC).", "PBEsol single point of a bulk crystal, in VASP (8 atoms): 119 s on 16 vCPUs (AMD EPYC).", "RPBE bands of a wire, in VASP (60 atoms): 6,473 s on 32 vCPUs (AMD EPYC).", "RPBE single point of a bulk crystal, in VASP (8 atoms): 157 s on 16 vCPUs (AMD EPYC)."]}